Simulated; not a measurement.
{"formula": "MgIrO4", "space_group": "Pnc2", "property": "electric field gradients and quadrupole couplings", "method": {"name": "r²SCAN", "program": "dft", "known_error": "These runs use the DFT code's usual PAW data, as the ground state did."}, "notes": ["The gradients are for atoms at rest. Vzz is the tensor's principal value of largest size. A coupling is the size of eQVzz/h, for the isotope's tabulated quadrupole moment Q (Stone, IAEA, INDC(NDS)-0833, 2021). A site's number counts its element's sites in the structure's order.", "Spin–orbit coupling is left out, which can move the gradients at and beside Ir. In our tests it moved some heavy elements' by next to nothing, and Bi's in Bi₂Se₃ by over half.", "The gradient at Ir depends on how its open d shell is filled, which spin–orbit coupling, left out here, can change. In our tests on four salts of Fe with nearly degenerate d orbitals, the splittings were mostly 1.6 to 3 times too large.", "The remaining notes are on the crystal's structure and ground state.", "Without a U, r²SCAN can turn an insulating oxide or halide with moments into a metal.", "The magnetic orders were compared without spin–orbit coupling, which is strong on Ir, and can change which is lowest.", "r²SCAN can give a metal moments that are too large, or that the real one lacks, and can choose the wrong order."], "caution": "Some of these results are doubtful; see the notes after them.", "values": {"sites": {"Mg": {"Vzz_1e21_V_per_m2": -1.28, "asymmetry": 0.67, "isotope": "25Mg", "quadrupole_coupling_size_MHz": 6.17, "highest_NQR_line_MHz": 1.72}, "Ir": {"Vzz_1e21_V_per_m2": -32.3, "asymmetry": 0.1, "Vzz_axis": "towards a neighbouring O", "isotope": "191Ir", "quadrupole_coupling_size_MHz": 638, "highest_NQR_line_MHz": 319}, "O1": {"Vzz_1e21_V_per_m2": -4.98, "asymmetry": 0.58, "isotope": "17O", "quadrupole_coupling_size_MHz": 3.08, "highest_NQR_line_MHz": 0.875}, "O2": {"Vzz_1e21_V_per_m2": 9.96, "asymmetry": 0.22, "isotope": "17O", "quadrupole_coupling_size_MHz": 6.17, "highest_NQR_line_MHz": 1.83}}}, "structure": {"cell": {"a": 5.171, "b": 4.481, "c": 5.521}, "sites": [["Mg", "2a", 0, 0, 0], ["Ir", "2b", 0.5, 0, 0.2959], ["O", "4c", 0.1894, 0.2141, 0.2828], ["O", "4c", 0.3434, 0.745, 0.542]], "relaxed_in": "r²SCAN", "starting_structure": "a calculated one from the Alexandria database"}, "ground_state": {"method": "r²SCAN", "program": "dft", "energy_above_hull_meV_per_atom": 53, "magnetic_order": "antiferromagnetic"}, "notes_on_the_results": {"notes": ["Among the atoms of Ir, Vzz lies along 2 different directions.", "By Löwdin's projections in the DFT code, Ir's d orbitals hold 6.61 electrons, and dxy + dx²−y² − (dxz + dyz)/2 − dz² is +0.01, with z along the axis of Vzz. These counts move charge from anions to cations, so they compare only between sites with like neighbours, and to about 0.03 electron. A positive imbalance makes Vzz more positive, but uneven p orbitals, which aren't counted, often outweigh it.", "The gradient at Ir is less sure than the known error says.", "At Mg, O1 and O2, a coarser mesh of k-points may change the gradient by up to a quarter, or by 0.04 × 10²¹ V/m² where it is small.", "The gradients are those of the magnetic state, whose order, uneven filling of the orbitals or slight distortion can give a site a gradient or an asymmetry that the structure's symmetry forbids. Where it makes a site's atoms differ, the largest is given. Vzz runs from −4.98 to −4.46 at O1 and from +9.44 to +9.96 at O2. An NQR line leaves out the hyperfine field of that order, which would split it.", "The remaining notes are on the crystal's structure and ground state.", "A non-collinear magnetic order, of which none was calculated, is likely to be lower.", "In its magnetic order, a distortion shifts atoms by up to 0.01 Å, which is averaged out in the structure that is given."]}, "run_times": {"this_property": ["r²SCAN single point with electric field gradients (24 atoms, 720 k-points, spin-polarised): 76 s on 16 vCPUs (Intel Xeon).", "r²SCAN single point with electric field gradients on a coarser k-mesh as a check (24 atoms, 360 k-points, spin-polarised): 2.0 min on 16 vCPUs (Intel Xeon).", "r²SCAN single point (24 atoms, 360 k-points, spin-polarised): 94 s on 16 vCPUs (AMD EPYC).", "Together these used 78 vCPU-minutes."]}}